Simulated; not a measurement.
{"formula": "KMnSbI6", "space_group": "P312", "property": "altermagnetism and spin splitting", "method": {"name": "r²SCAN+U+rVV10 (U = 1.7 eV on Mn)", "program": "dft", "known_error": "Its classing of a given order agreed with a second analysis for all 137 antiferromagnets in our tests, so it is as sure as the calculated order and structure."}, "notes": ["These values belong to the calculated collinear order, which may well not be the real one, and another order would have others.", "The values leave out spin–orbit coupling.", "The remaining notes are on the crystal's structure and ground state.", "In our tests on five chlorides and bromides, the gap in r²SCAN with a U was up to 1.5 eV too narrow.", "With spin–orbit coupling a gap in r²SCAN+U+rVV10 is usually too narrow, so it needn't be nearer the real one than the gap without.", "r²SCAN+U+rVV10 can choose the wrong magnetic order, or give one to a crystal that really has none."], "caution": "The crystal's structure or ground state is in some doubt; see the notes after the results.", "values": {"is_altermagnet": false, "largest_spin_moment_within_a_sphere_μB": 4.62}, "structure": {"cell": {"a": 7.625, "c": 7.42}, "sites": [["K", "1a", 0, 0, 0], ["Mn", "1d", "1/3", "2/3", 0.5], ["Sb", "1f", "2/3", "1/3", 0.5], ["I", "6l", 0.0114, 0.3729, 0.7316]], "relaxed_in": "r²SCAN+U+rVV10 (U = 1.7 eV on Mn)", "starting_structure": "a calculated one from the Alexandria database"}, "ground_state": {"method": "r²SCAN+U+rVV10", "program": "dft", "energy_above_hull_meV_per_atom": 37, "magnetic_order": "antiferromagnetic"}, "notes_on_the_results": {"notes": ["In the calculated order, spins are opposed in all of the Mn–Mn pairs at 7.42 Å and in 2/3 at 7.63 Å. The real crystal's pattern can be another.", "It isn't an altermagnet, since a translation takes one spin's atoms to the other's, which makes the two spins' bands the same at every k-point. None of the orders that were searched is one.", "The remaining notes are on the crystal's structure and ground state.", "The spins lie 7.4 Å or more apart and hardly couple, so they would be paramagnetic at all but the lowest temperatures.", "The ground state's band edges weren't searched for again with spin–orbit coupling, so its gap with that may be too wide."]}}